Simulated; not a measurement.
{"formula": "HfAg", "space_group": "P4/nmm", "property": "relaxed structure and ground state", "method": {"name": "LDA", "program": "dft", "in_general": "The crystal is relaxed with density functional theory in a plane-wave PAW code, using LDA, the local density approximation, with spin. DFT starts from a learned potential's guess (PET-MAD or PET-OMat) where that lies near the starting structure, and from the starting structure too where the guess goes far. A few collinear magnetic orders are tried wherever a moment survives, and the relaxation keeps the starting symmetry unless such an order lowers it. All this is at 0 K, for perfectly ordered crystals, without zero-point energy, spin–orbit coupling, a Hubbard U or long-range dispersion forces.", "caveats": ["Its PAW files were made for PBE, and in tests two programs' LDA formation energies typically differed by 0.01 eV per atom, and by 0.02 in oxides."]}, "values": {"volume_Å3_per_atom": 18.22, "density_g_per_cm3": 13.05, "formation_energy_eV_per_atom": -0.163, "band_gap_eV": 0.0, "magnetic_order": "none"}, "structure": {"origin_choice": 2, "cell": {"a": 3.365, "c": 6.433}, "sites": [["Hf", "2c", 0.25, 0.25, 0.1421], ["Ag", "2c", 0.25, 0.25, 0.6146]], "relaxed_in": "LDA", "starting_structure": "a calculated one from the Materials Project", "before_relaxation": {"space_group": "P4/nmm", "origin_choice": 2, "cell": {"a": 3.422, "c": 6.572}, "sites": [["Hf", "2c", 0.25, 0.25, 0.1415], ["Ag", "2c", 0.25, 0.25, 0.6159]]}}, "notes_on_the_results": {"notes": ["Relaxed HfAg: space group P4/nmm, 4 atoms in the primitive cell, 18.22 Å³ per atom, 13.05 g/cm³", "Neighbours: Hf has 6 Ag (4 at 2.85, 1 at 3.04 and 1 at 3.39 Å) and 8 Hf (4 at 3.00 and 4 at 3.37 Å). Ag has 4 Ag at 2.80 Å and 6 Hf (4 at 2.85, 1 at 3.04 and 1 at 3.39 Å) [4 more Ag at 3.37 Å].", "Formation energy: −0.163 eV per atom, from hcp Hf (space group P6_3/mmc) and fcc Ag (space group Fm-3m).", "Magnetism: no moments. No lower state came from starting with parallel spins.", "Band gap (LDA): none, so it is a metal. The density of states at the Fermi level, averaged over about 0.1 eV, is 0.51 per eV per atom."]}, "run_times": {"this_calculation": ["LDA single point, 4 runs (4 atoms): from 4 s (128 k-points, spin-polarised) to 7 s (432 k-points, spin-polarised, light settings) on 4 vCPUs, summing to 20 s.", "LDA relaxation, 2 runs (4 atoms): 13 s (486 k-points, 6 steps) and 27 s (2,744 k-points, 5 steps) on 4 vCPUs (AMD EPYC).", "LDA single point with band energies (4 atoms, 576 k-points, bands at 269 k-points): 12 s on 4 vCPUs (Intel Xeon).", "Together these used 4.8 vCPU-minutes."]}}